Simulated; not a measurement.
{"formula": "CaMn2Bi2", "space_group": "P2_1/m", "property": "magnetic ground state among collinear orders", "method": {"name": "r²SCAN", "program": "dft", "known_error": "On insulators without a U in our tests, it told rightly whether a magnet has a net moment or is an antiferromagnet in 124 of 135, missed measured ordered moments by 0.4 μB on average, and gave an order to 9 of 22 that really have none. Its competing phases and elements may have used one too. Put on one zero, their energies agreed within 0.13 meV per atom in nine of ten, but about one magnetic run in fifty ended in another state."}, "notes": ["The moments are spins alone, and a site's is that within a sphere whose radius is about 0.4 of its atom's shortest bond.", "A label such as Mn1 counts that element's sites, in the structure's order.", "The values with spin–orbit coupling rest on a further run, with no atom moved and the spins started along c. All the others leave it out.", "Without spin–orbit coupling, the gap in r²SCAN of a compound of Pb, Bi or Po can be far wider than the real one, as it is in PbTe and Bi₂Te₃.", "With spin–orbit coupling a gap in r²SCAN is usually too narrow, so it needn't be nearer the real one than the gap without."], "caution": "Some of these results are doubtful; see the notes after them.", "values": {"magnetic_order": "antiferromagnetic", "kind_of_order_is_decided_in_this_method": true, "net_moment_μB_per_formula_unit": 0.0, "site_moments_μB": {"Mn1": [4.36, -4.36], "Mn2": [4.11, -4.11]}, "with_spin_orbit": {"sizes_of_spin_moments_μB": {"Mn": {"from": 4.1, "to": 4.36}}}, "without_it_on_the_same_k_points": {"sizes_of_spin_moments_μB": {"Mn": {"from": 4.11, "to": 4.36}}}, "list_of_orders": [{"order": "the ground state's order (spins opposed in all of the Mn1–Mn2 pairs at 3.07 Å, all of the Mn2–Mn2 pairs at 3.08 Å, all of the Mn1–Mn1 pairs at 3.64 Å and all of the Mn2–Mn2 pairs at 6.38 Å)", "energy_meV_per_magnetic_atom": -195}, {"order": "spins opposed in all of the Mn1–Mn2 pairs at 3.07 Å, all of the Mn2–Mn2 pairs at 3.08 Å, all of the Mn1–Mn1 pairs at 3.64 Å and none of the Mn2–Mn2 pairs at 6.38 Å", "energy_meV_per_magnetic_atom": -195}, {"order": "spins opposed in all of the Mn1–Mn2 pairs at 3.07 Å, all of the Mn2–Mn2 pairs at 3.08 Å, none of the Mn1–Mn1 pairs at 3.64 Å and all of the Mn2–Mn2 pairs at 6.38 Å", "energy_meV_per_magnetic_atom": -182}, {"order": "parallel spins", "energy_meV_per_magnetic_atom": 0}]}, "structure": {"cell": {"a": 7.609, "b": 4.389, "c": 7.949, "beta": 93.73}, "sites": [["Ca", "2e", 0.0162, 0.25, 0.2475], ["Mn", "2e", 0.4961, 0.25, 0.1825], ["Mn", "2e", 0.6205, 0.25, 0.579], ["Bi", "2e", 0.2603, 0.25, 0.6115], ["Bi", "2e", 0.7373, 0.25, 0.9193]], "relaxed_in": "r²SCAN", "starting_structure": "a calculated one from the Open Quantum Materials Database"}, "ground_state": {"method": "r²SCAN", "program": "dft", "energy_above_hull_meV_per_atom": 33}, "notes_on_the_results": {"notes": ["By their coarse meshes of k-points, the list's energies can be several meV off.", "The crystal lies 33 meV per atom above another structure of this formula, one from the Materials Project in space group P-3m1.", "Spins are opposed in all of the Mn1–Mn2 pairs at 3.07 Å and in all of the Mn2–Mn2 pairs at 3.08 Å. The spins form alternating (010) layers, 2.2 Å apart.", "This is the lowest state found from 31 collinear starts. The list's distances and energies, per Mn, are from rougher runs with fewer k-points, on one structure close to the final one. With the two compared states relaxed and with the full k-points, this state lies 127 meV per Mn below parallel spins. The list leaves out further states, from −147 up."]}}